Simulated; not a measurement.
{"formula": "RbLiSnSb2", "space_group": "I-4m2", "property": "electric field gradients and quadrupole couplings", "method": {"name": "r²SCAN+rVV10", "program": "dft", "known_error": "In our tests on 74 crystals, 83 quadrupole couplings of various elements lay typically 10% from the measured ones, and within 25% four times in five, though small ones can be far off."}, "notes": ["The gradients are for atoms at rest. Vzz is the tensor's principal value of largest size. A coupling is the size of eQVzz/h, for the isotope's tabulated quadrupole moment Q (Stone, IAEA, INDC(NDS)-0833, 2021).", "Spin–orbit coupling is left out, which can move the gradients at and beside Sn and Sb. In our tests it moved some heavy elements' by next to nothing, and Bi's in Bi₂Se₃ by over half."], "caution": "Some of these results are doubtful; see the notes after them.", "values": {"sites": {"Rb": {"Vzz_1e21_V_per_m2": -0.2, "asymmetry": 0.0, "isotope": "87Rb", "quadrupole_coupling_size_MHz": 0.652, "highest_NQR_line_MHz": 0.326}, "Li": {"Vzz_1e21_V_per_m2": -0.09, "asymmetry": 0.0, "isotope": "7Li", "quadrupole_coupling_size_MHz": 0.091, "highest_NQR_line_MHz": 0.045}, "Sn": {"Vzz_1e21_V_per_m2": 1.07, "asymmetry": 0.0}, "Sb": {"Vzz_1e21_V_per_m2": -43.1, "asymmetry": 0.39, "Vzz_axis": "at right angles to c", "isotope": "121Sb", "quadrupole_coupling_size_MHz": 566, "highest_NQR_line_MHz": 165}}}, "structure": {"cell": {"a": 4.522, "c": 15.362}, "sites": [["Rb", "2a", 0, 0, 0], ["Li", "2c", 0, 0.5, 0.25], ["Sn", "2d", 0, 0.5, 0.75], ["Sb", "4e", 0, 0, 0.3661]], "relaxed_in": "r²SCAN+rVV10", "starting_structure": "a calculated one from the Alexandria database"}, "ground_state": {"method": "r²SCAN+rVV10", "program": "dft", "energy_above_hull_meV_per_atom": 0, "magnetic_order": "none"}, "notes_on_the_results": {"notes": ["By Löwdin's projections, Sb's p orbital along the axis of Vzz holds 1.67 electrons, and the two across it 1.12 each on average. These counts move charge from anions to cations, so they compare only between sites with like neighbours, and to about 0.03 electron. In our tests such counts followed large changes of a gradient, but not always those of about 10%.", "At Rb, Li and Sn, a coarser mesh of k-points may change the gradient by up to a quarter, or by 0.04 × 10²¹ V/m² where it is small.", "The remaining notes are on the crystal's structure and ground state.", "The crystal's relaxation moved far from the starting structure.", "The ground state's bands, in r²SCAN+rVV10, touch or overlap only slightly, and that functional can close a real gap."]}, "run_times": {"this_property": ["r²SCAN+rVV10 single point with electric field gradients (5 atoms, 2,700 k-points): 8 s on 16 vCPUs (AMD EPYC).", "r²SCAN+rVV10 single point with electric field gradients (5 atoms, 1,200 k-points): 35 s on 4 vCPUs (Intel Xeon).", "r²SCAN+rVV10 single point (5 atoms, 576 k-points): 28 s on 4 vCPUs (Intel Xeon).", "Together these used 6.3 vCPU-minutes."]}}